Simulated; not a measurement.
{"formula": "HoPdIn", "space_group": "P-62m", "property": "Bader charges", "method": {"name": "r²SCAN, with Bader's analysis of the density", "program": "our DFT code", "known_error": "In our tests on ten compounds of lanthanides with 4f in the core, our DFT code's charge on the lanthanide was 0.03 to 0.08 e higher than VASP's, and no other element's differed by more."}, "notes": ["Sites are numbered by element in the order of the structure's list, and are given only where an element's atoms differ by 0.05 e or more.", "A Bader charge is not an oxidation state: in a salt it's usually smaller, and in an alloy it also counts how the atoms share the space.", "Our own script averages the atoms' charges, and gives any maximum of the density on a bond between two like atoms of a non-metal or metalloid to those atoms.", "Electrons between the atoms, as in an electride, count as an atom's unless the density has a maximum there.", "The remaining notes are on the crystal's structure and ground state.", "Ho is calculated as trivalent, with its 4f electrons held in the core, so their moment and levels are left out. Its PAW file is pslibrary's, regenerated with an added f projector that was set by agreement with VASP."], "caution": "The crystal's structure or ground state is in some doubt; see the notes after the results.", "values": {"mean_charges_e": {"Ho": 1.58, "Pd": -1.37, "In": -0.21}, "charges_of_unlike_sites_e": {"Pd1": -1.14, "Pd2": -1.48}, "mean_basin_volumes_Å3": {"Ho": 16.8, "Pd": 24.3, "In": 23.0}}, "structure": {"cell": {"a": 7.667, "c": 3.776}, "sites": [["Ho", "3f", 0.4072, 0, 0], ["Pd", "1a", 0, 0, 0], ["Pd", "2d", "1/3", "2/3", 0.5], ["In", "3g", 0.7393, 0, 0.5]], "relaxed_in": "r²SCAN", "starting_structure": "a calculated one from the Materials Project"}, "ground_state": {"method": "r²SCAN", "program": "our DFT code", "energy_above_hull_meV_per_atom": 0, "magnetic_order_without_4f_moments": "none"}, "notes_on_the_results": {"notes": ["The remaining notes are on the crystal's structure and ground state.", "Learned potentials relaxed some other structures of this formula and put them higher, and DFT didn't calculate them, so one may still be lower."]}, "run_times": {"this_property": ["Our DFT code, r²SCAN single point with Bader charges (9 atoms, 637 k-points): 49 s on 4 vCPUs (AMD EPYC)."]}}